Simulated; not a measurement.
{"formula": "CaMg3Ni2", "space_group": "P6/mmm", "property": "relaxed structure and formation energy", "method": {"name": "r²SCAN", "program": "dft", "known_error": "On alloys and other crystals with few anions or none in our tests, it missed measured formation enthalpies by 0.05 eV per atom and volumes by 1.5% on average. Its competing phases and elements may have used any of our builds. Put on one zero, their energies agreed within 0.13 meV per atom in nine of ten, but about one magnetic run in fifty ended in another state."}, "notes": ["A learned potential took the relaxation's first steps, and DFT finished it. No distortion of lower symmetry was looked for, except any that an order of spins or orbitals brings, so the crystal may be unstable against one.", "The hull is built from a list of measured and predicted phases of these elements, in the same method. Most of those were relaxed by a learned potential and then loosely by DFT, which in a few left the potential's cell as it was.", "In our tests the cohesive energies of 22 transition metals missed by 0.4 eV per atom on average, and a compound carries its elements' errors in proportion.", "The states at the Fermi level are averaged over about 0.1 eV.", "A label such as Ca1 counts that element's sites, in the structure's order.", "The formation energy is relative to fcc Ca, hcp Mg and ferromagnetic fcc Ni.", "Our list of phases has no other structure of this formula, so none was compared."], "values": {"formation_energy_eV_per_atom": -0.046, "energy_above_hull_meV_per_atom": 104, "cohesive_energy_eV_per_atom": 2.8, "band_gap_eV": 0.0, "states_at_fermi_level_per_eV_per_atom": 0.58, "unenhanced_sommerfeld_coefficient_mJ_per_K2_per_mol_of_atoms": 1.36, "density_g_per_cm3": 3.3, "volume_Å3_per_atom": 19.32, "magnetic_order": "none", "dimensions_of_bonding": 3, "is_polar": false, "nearest_neighbours_Å": {"Mg–Ni": 2.62, "Ca–Ni": 2.93}, "neighbours": {"Ca1": "6 Ni at 2.93 Å and 12 Mg at 3.56 Å", "Ca2": "6 Ni at 3.41 Å and 12 Mg (6 at 3.42 and 6 at 3.52 Å)", "Mg1": "4 Ni at 2.72 Å, 4 Mg at 2.93 Å and 4 Ca at 3.52 Å", "Mg2": "4 Ni at 2.62 Å, 4 Mg (2 at 2.83 and 2 at 2.93 Å) and 4 Ca (2 at 3.42 and 2 at 3.56 Å)", "Ni": "6 Mg (4 at 2.62 and 2 at 2.72 Å), 2 Ni at 2.93 Å and 3 Ca (1 at 2.93 and 2 at 3.41 Å)"}, "lowest_mixture_of_other_formulas": [{"formula": "CaMg2", "space_group": "P6_3/mmc", "share_of_atoms": 0.5, "formation_energy_eV_per_atom": -0.131, "structure_is_from": "the Materials Project"}, {"formula": "MgNi2", "space_group": "P6_3/mmc", "share_of_atoms": 0.5, "formation_energy_eV_per_atom": -0.167, "structure_is_from": "the Materials Project"}], "energy_above_that_mixture_meV_per_atom": 104}, "structure": {"cell": {"a": 9.652, "c": 4.311}, "sites": [["Ca", "1a", 0, 0, 0], ["Ca", "2d", "1/3", "2/3", 0.5], ["Mg", "3f", 0.5, 0, 0], ["Mg", "6k", 0.2937, 0, 0.5], ["Ni", "6l", 0.1755, 0.351, 0]], "relaxed_in": "r²SCAN", "before_relaxation": {"source": "a guess, made by putting other elements into another crystal's structure, and relaxing or resizing it with learned potentials", "space_group": "P6/mmm", "cell": {"a": 9.649, "c": 4.344}, "sites": [["Ca", "1a", 0, 0, 0], ["Ca", "2d", "1/3", "2/3", 0.5], ["Mg", "3f", 0.5, 0, 0], ["Mg", "6k", 0.2945, 0, 0.5], ["Ni", "6l", 0.1741, 0.3482, 0]]}}, "notes_on_the_results": {"notes": ["The relaxed crystal is itself among the listed phases, one built by analogy with a form of CaNi₂Zn₃.", "No lower state came from starting with parallel or opposed spins."]}, "run_times": {"relaxation_and_ground_state": ["The learned potential PET-OMat, first guess at the structure, which DFT may not use (18 atoms): 7 s on 4 vCPUs (AMD EPYC).", "r²SCAN single point, 7 runs (18 atoms): from 17 s (128 k-points, light settings) to 50 s (128 k-points, spin-polarised, light settings) on 4 vCPUs (Intel Xeon), summing to 4.3 min.", "r²SCAN single point, 4 runs (spin-polarised, light settings): from 14 s to 36 s (both of those: 36 atoms, 4×4×4 k-mesh) on 16 vCPUs, summing to 84 s.", "r²SCAN relaxation, 2 runs (18 atoms, 5 steps): 10 s (144 k-points) and 39 s (324 k-points) on 16 vCPUs (Intel Xeon).", "r²SCAN single point with band energies (18 atoms, 144 k-points, bands at 88 k-points): 25 s on 16 vCPUs (Intel Xeon).", "Together these used 60 vCPU-minutes."]}}